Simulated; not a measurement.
{"formula": "CsCrP2Se2S5", "space_group": "C2", "property": "refractive index and optical absorption", "method": {"name": "r²SCAN+rVV10 by independent particles, moved to HSE06's gap, without excitons, local fields, phonons or spin–orbit coupling", "program": "dft", "known_error": "We have no test on magnets, and in our tests on 54 other crystals with direct gaps over 1.2 eV, it missed the refractive index measured below the gap by 3% on average."}, "notes": ["In a magnet one shift for all transitions is crude, and those within an ion's own shell, which colour many such crystals, are missing.", "HSE06 can open a false gap in a magnetic chalcogenide, pnictide or intermetallic compound of V, Cr, Fe, Co or Ni that is really a metal, or make a real gap far too wide: in one of our tests three times the measured one.", "The onsets share the error of HSE06's gap. In our tests on 44 magnetic insulators of 3d metals, HSE06 missed the measured gap, mostly an edge of absorption, by 0.7 eV on average, and was usually too wide.", "The remaining notes are on the crystal's structure and ground state.", "Without a U, the gap in r²SCAN+rVV10 of a compound with moments on an open d shell can be several times too narrow.", "r²SCAN+rVV10 can choose the wrong magnetic order, or give one to a crystal that really has none."], "values": {"refractive_index_at_long_wavelengths": 2.32, "electronic_permittivity": 5.4, "refractive_index_at_589_nm": 2.47, "refractive_index_at_589_nm_by_polarisation": {"at 3° from c": 2.35, "along b": 2.47, "nearly perpendicular to the bc plane": 2.6}, "birefringence_at_long_wavelengths": 0.181, "birefringence_at_589_nm": 0.246, "abbe_number": 10, "onset_of_direct_absorption_at_1_per_μm_eV": 2.89, "onset_above_band_gap_eV": 0.08, "onset_of_direct_absorption_at_10_per_μm_eV": 3.32, "direct_absorption_at_589_nm_per_μm": 0, "efficiency_of_an_ideal_solar_cell_0.5_μm_thick_by_direct_absorption_percent": 5.7}, "structure": {"cell": {"a": 8.761, "b": 9.71, "c": 6.742, "beta": 97.43}, "sites": [["Cs", "2a", 0, 0, 0], ["Cr", "2b", 0, 0.604, 0.5], ["P", "4c", 0.1984, 0.259, 0.5752], ["Se", "4c", 0.1572, 0.6297, 0.2119], ["S", "2b", 0, 0.13, 0.5], ["S", "4c", 0.1411, 0.4329, 0.7112], ["S", "4c", 0.1817, 0.7735, 0.6608]], "relaxed_in": "r²SCAN+rVV10", "starting_structure": "a calculated one from the Open Quantum Materials Database"}, "ground_state": {"method": "r²SCAN+rVV10", "program": "dft", "energy_above_hull_meV_per_atom": 3, "magnetic_order": "antiferromagnetic"}, "notes_on_the_results": {"notes": ["Every transition is moved up by 0.89 eV, which makes the least direct gap 2.88 eV, as in HSE06. The band gap in HSE06 is 2.81 eV, and without phonons nothing is absorbed between the two.", "The transition across r²SCAN+rVV10's least direct gap is weak: its Kane energy 2|p|²/m is 0.21 eV, as a mean over polarisations. The first transition at that point whose mean Kane energy is 1 eV or more lies 0.57 eV higher.", "Some polarisation reaches 1 per μm at 2.88 eV, and at 3.10 eV all of them do, a spread of 0.23 eV. The first polarisation lies along b and the last at 26° from c, 90° apart.", "Up to 10 eV, the mean ε₂, smoothed by 0.1 eV, has a peak of 5.4 at 5.6 eV.", "Sunlight (AM1.5G) offers 3.0 mA/cm² above the band gap of 2.81 eV, of which a film 500 nm thick on a mirror, with no reflection at its front, absorbs 2.5 by direct transitions. With only the radiative loss of a perfect absorber with that gap, a film's efficiency would be 5.7%."]}, "run_times": {"this_property": ["HSE06 single point with band energies (22 atoms, 16 k-points, bands at 6 k-points, spin-polarised): 59 s on 32 vCPUs (Intel Xeon).", "r²SCAN+rVV10 single point with independent-particle optics (22 atoms, 72 k-points, 208 bands, k·p interpolation between the k-points, spin-polarised): 1.9 min on 16 vCPUs (Intel Xeon).", "r²SCAN+rVV10 single point with independent-particle optics (22 atoms, 72 k-points, 1 k-point for the optics, 49 empty bands, spin-polarised): 79 s on 16 vCPUs (Intel Xeon).", "Together these used 82 vCPU-minutes."]}}